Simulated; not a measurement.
{"formula": "CdAl4O7", "space_group": "C2/c", "property": "lattice thermal conductivity", "of": {"temperature_K": 600}, "method": {"name": "the phonons' Boltzmann equation with three-phonon, four-phonon and isotope scattering, and wave-like tunnelling between branches, on forces from r²SCAN", "program": "The DFT code, phono3py 4.13 and FourPhonon 1.3, with our own scripts for the force constants", "known_error": "In our test of r²SCAN near 300 K on 44 crystals that are bonded in three dimensions, it lay typically 13% above single crystals' measured values and 50% above polycrystals', and one in ten was off by a factor of 2."}, "notes": ["The crystal is taken as perfectly ordered, and any mixing of its elements on one kind of site, as in a solid solution, would usually lower the conductivity, and greatly if their masses differ widely.", "The conductivity is a mean over directions, for the perfect lattice as it is at 0 K, whether or not that survives to this temperature.", "The force constants were fitted to the forces in 70 randomly displaced supercells, with Born charges found by perturbation theory with r²SCAN.", "The strongest bonds set the cubic forces' share, which says little of a loosely held atom.", "The carriers' medians are weighted by the heat that each mode carries, and that of the free path needn't be the product of the other two. These medians follow whichever modes still carry the heat, so more scattering can raise them.", "Branches are counted from the lowest at each wavevector.", "The phonons' mesh has 270 wavevectors, and a listed mode's share of the heat is that of all its equivalent wavevectors together. The modes nearest Γ also stand for the longer waves that the mesh misses, so their shares, and those of the lowest frequencies, depend on the mesh.", "Tunnelling between branches is in the conductivity, and is left out of the shares of the heat and of the medians.", "An element's sites are numbered in the order in which the structure lists them.", "Wavevectors q are in the reciprocal axes of the conventional cell.", "The remaining notes are on the crystal's structure and ground state.", "The gap in r²SCAN is typically 20 to 30% too narrow, by our tests."], "structure": {"cell": {"a": 12.629, "b": 8.854, "c": 5.417, "beta": 105.39}, "sites": [["Cd", "4e", 0, 0.2101, 0.25], ["Al", "8f", 0.1226, 0.4383, 0.7388], ["Al", "8f", 0.1578, 0.0835, 0.8159], ["O", "4e", 0, 0.4712, 0.25], ["O", "8f", 0.1144, 0.0652, 0.0963], ["O", "8f", 0.1162, 0.2504, 0.648], ["O", "8f", 0.1962, 0.4461, 0.0715]], "relaxed_in": "r²SCAN", "starting_structure": "a calculated one from the Materials Project"}, "values": {"conductivity_W_per_m_K": 4.6, "conductivity_by_axis_W_per_m_K": {"a": 4.1, "b": 4.0, "c": 5.5}, "principal_conductivities_W_per_m_K": [4.0, 4.1, 5.7], "isotopically_pure_conductivity_W_per_m_K": 4.6, "conductivity_in_100_nm_grains_W_per_m_K": 3.6, "conductivity_by_axis_within_one_100_nm_grain_W_per_m_K": {"a": 3.2, "b": 2.8, "c": 4.5}, "frequency_below_which_heat_is_carried_in_100_nm_grains_cm-1": {"50%": 100, "90%": 480}, "percent_of_heat_by_the_lowest_three_branches_in_100_nm_grains": 49, "lattice_thermal_diffusivity_mm2_per_s": 1.5, "isochoric_heat_capacity_MJ_per_m3_K": 3.01, "heat_carriers": {"median_free_path_nm": 19, "median_speed_km_per_s": 3.1, "median_lifetime_ps": 5.0, "percent_of_heat_capacity_that_carries_half_the_heat": 0.63}, "frequency_below_which_heat_is_carried_cm-1": {"50%": 66, "90%": 373}, "percent_of_heat_by_frequency_cm-1": {"0 to 100": 64, "100 to 200": 12, "200 to 300": 10, "300 to 400": 6, "400 to 500": 2, "500 to 600": 2, "600 to 700": 1, "over 700": 4}, "percent_of_heat_by_branch": {"1": 17, "2": 34, "3": 12, "4": 1, "5": 1, "6": 1, "7 to 72": 34}, "modes_that_carry_the_most_heat": [{"branch": 2, "at": "q = (0, 1/5, 0)", "equivalent_wavevectors": 2, "frequency_cm-1": 31, "speed_km_per_s": 4.1, "lifetime_ps": 65, "percent_of_heat": 5.5}, {"branch": 2, "at": "q = (0, 0, 1/9)", "equivalent_wavevectors": 2, "frequency_cm-1": 29, "speed_km_per_s": 4.1, "lifetime_ps": 68, "percent_of_heat": 5.2}, {"branch": 2, "at": "q = (1/3, 0, 0)", "equivalent_wavevectors": 2, "frequency_cm-1": 31, "speed_km_per_s": 3.5, "lifetime_ps": 56, "percent_of_heat": 4.3}, {"branch": 3, "at": "q = (0, 1/5, 0)", "equivalent_wavevectors": 2, "frequency_cm-1": 58, "speed_km_per_s": 7.5, "lifetime_ps": 11, "percent_of_heat": 3.2}, {"branch": 1, "at": "q = (0, 1/5, 0)", "equivalent_wavevectors": 2, "frequency_cm-1": 20, "speed_km_per_s": 2.5, "lifetime_ps": 82, "percent_of_heat": 2.7}, {"branch": 1, "at": "q = (1/3, 0, −1/9)", "equivalent_wavevectors": 2, "frequency_cm-1": 29, "speed_km_per_s": 3.0, "lifetime_ps": 49, "percent_of_heat": 2.5}, {"branch": 2, "at": "q = (1/3, 1/5, 0)", "equivalent_wavevectors": 4, "frequency_cm-1": 45, "speed_km_per_s": 3.6, "lifetime_ps": 19, "percent_of_heat": 2.4}, {"branch": 3, "at": "q = (1/3, 0, 0)", "equivalent_wavevectors": 2, "frequency_cm-1": 65, "speed_km_per_s": 6.4, "lifetime_ps": 8.2, "percent_of_heat": 2.0}], "heat_capacity_weighted_anharmonic_linewidth_percent_of_frequency": 2.6, "cubic_forces_at_classical_thermal_displacements_percent_of_harmonic": 20, "four_phonon_percent_of_heat_carrying_phonons_scattering": 10, "tunnelling_percent_of_conductivity": 20}, "ground_state": {"method": "r²SCAN", "program": "dft", "energy_above_hull_meV_per_atom": 20, "magnetic_order": "none"}, "notes_on_the_results": {"notes": ["The direction of the lowest principal value lies along b.", "The conductivity would be 10% higher without four-phonon scattering, and 2% lower in the relaxation-time approximation.", "Our own correction for the longest sound waves, which phono3py's mesh samples poorly, gives 13% of the conductivity.", "The grains' walls are taken to scatter every phonon. The conductivity in grains includes 0.92 W/(m K) of tunnelling, which was calculated again with the walls' scattering added to the modes' widths. The values by axis within one grain include tunnelling.", "Tunnelling isn't calculated again for the mean values without four-phonon scattering and with one isotope of each element, but is held at 0.92 W/(m K).", "By the fitted force constants, the lowest optical mode at Γ is 94 cm⁻¹, with 74% of its kinetic energy on Cd and 20% on O (11% on O3); and the lowest mode of the waves that double the cell, at the zone-boundary point q = (1, 0, 0), is 56 cm⁻¹, moving the atoms mostly along a, with 51% of its kinetic energy on Cd, 26% on O (11% on O2 and 11% on O4) and 22% on Al (15% on Al2). A mode can be low because its atoms are heavy, so these shares needn't show which atom is held most loosely.", "A separate calculation of its harmonic spectrum, by frozen waves, found no imaginary mode at its own wavevectors."]}, "run_times": {"this_property": ["Drawing of randomly displaced supercells: 3 s on 4 vCPUs (AMD EPYC).", "r²SCAN single point, 66 runs: from 8 s (120 atoms, 2 k-points) to 24 s (120 atoms, 2×2×2 k-mesh) on 16 vCPUs (AMD EPYC), summing to 13 min.", "r²SCAN single point, 8 runs: from 15 s (72 atoms, 4 k-points) to 23 s (96 atoms, 2 k-points) on 4 vCPUs (AMD EPYC), summing to 2.3 min.", "r²SCAN DFPT permittivity and Born charges with their ground state (24 atoms, 36 k-points, further k-points of its own for the field's response): 25 s on 16 vCPUs (AMD EPYC).", "phono3py and FourPhonon, phonon Boltzmann transport with three-phonon scattering and randomly sampled four-phonon processes, after a fit of force constants to given forces (24 atoms, 270 three-phonon q-points): 11 min on 16 vCPUs (AMD EPYC).", "Together these used 6.6 vCPU-hours."]}}